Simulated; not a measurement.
{"formula": "Mg2Ni3Ga", "space_group": "P6_3/mmc", "property": "electric field gradients and quadrupole couplings", "method": {"name": "r²SCAN", "program": "our DFT code", "known_error": "In our tests on 74 crystals, 83 quadrupole couplings of various elements lay typically 10% from the measured ones, and within 25% four times in five, though small ones can be far off."}, "notes": ["The gradients are for atoms at rest. Vzz is the tensor's principal value of largest size. A coupling is the size of eQVzz/h, for the isotope's tabulated quadrupole moment Q (Stone, IAEA, INDC(NDS)-0833, 2021).", "The gradient at Ni is less sure than the known error says. In our repeats of gradients over 0.3 × 10²¹ V/m² that passed our other checks, our DFT code's and VASP's sizes differed by over a quarter at 17 of 48 sites of Ni and 12 of 44 of Ir, against 4% of all others."], "caution": "Some of these results are doubtful; see the notes after them.", "structure": {"cell": {"a": 4.973, "c": 7.553}, "sites": [["Mg", "4f", "1/3", "2/3", 0.0655], ["Ni", "6h", 0.8274, 0.6548, 0.25], ["Ga", "2a", 0, 0, 0]], "relaxed_in": "r²SCAN", "starting_structure": "a guess, made by putting other elements into another crystal's structure, and relaxing or resizing it with learned potentials"}, "values": {"sites": {"Mg": {"Vzz_1e21_V_per_m2": -0.62, "asymmetry": 0.0, "isotope": "25Mg", "quadrupole_coupling_size_MHz": 2.99, "highest_NQR_line_MHz": 0.896}, "Ni": {"Vzz_1e21_V_per_m2": -4.14, "asymmetry": 0.52, "isotope": "61Ni", "quadrupole_coupling_size_MHz": 16.2, "highest_NQR_line_MHz": 8.46}, "Ga": {"Vzz_1e21_V_per_m2": -9.02, "asymmetry": 0.0, "Vzz_axis": "along c", "isotope": "69Ga", "quadrupole_coupling_size_MHz": 37.3, "highest_NQR_line_MHz": 18.7}}}, "ground_state": {"method": "r²SCAN", "program": "our DFT code", "energy_above_hull_meV_per_atom": 0, "magnetic_order": "none"}, "notes_on_the_results": {"notes": ["By Löwdin's projections, Ga's p orbital along the axis of Vzz holds 1.01 electrons, and the two across it 1.01 each on average. These counts move charge from anions to cations, so they compare only between sites with like neighbours, and to about 0.03 electron. In our tests an imbalance of under 0.2 electron followed the gradient poorly.", "At Mg and Ni, a coarser mesh of k-points may change the gradient by up to a quarter, or by 0.04 × 10²¹ V/m² where it is small."]}, "run_times": {"this_property": ["Our DFT code, r²SCAN single point with electric field gradients (12 atoms, 1,521 k-points): 15 s on 16 vCPUs (Intel Xeon).", "Our DFT code, r²SCAN single point with electric field gradients (12 atoms, 700 k-points): 24 s on 4 vCPUs (Intel Xeon).", "Our DFT code, r²SCAN single point (12 atoms, 700 k-points): 35 s on 4 vCPUs (Intel Xeon).", "Together these used 7.9 vCPU-minutes."]}}